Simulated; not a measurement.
{"formula": "Y3Mg3RhGa2", "space_group": "P-62m", "property": "orbital make-up of the electronic states", "method": {"name": "r²SCAN, with Löwdin's projections of the states", "program": "our DFT code", "known_error": "In our tests on 61 crystals, our DFT code and VASP agreed within 0.05 eV on a centre and 1 point on a share nine times in ten, but another choice of orbitals often changes a share by 10 to 60% of itself, and typically moves a centre by 0.1 eV, or by 0.3 for an early metal's d and 0.7 for a metal's p."}, "notes": ["Our DFT code projects the states on free atoms' orbitals, made orthogonal by Löwdin's method, and our own script averages over energy, so counts and shares are approximate.", "A shell's centre is the mean energy of the middle 80% of its filled states, over all its element's atoms, and its marks are the means around their 10% and 90% points. Its count includes its share of the bonds, so a formally empty shell has one too.", "Energies are from the Fermi level, and states are counted down to −12 eV, or −17 for Y 4d, Ga 4s and Ga 4p. A shell may have gaps between its marks, so its centre is a mean and needn't be a level. Weight in a distant band can pull a mark far out, and the centre too.", "Densities of states are of both spins, and are converged to about 5%, except beside narrow peaks and in dips. Those at the Fermi level are averaged over about 0.1 eV, so beside a steep edge they take in its tail.", "The rest of the states lies in shells that aren't named, such as most elements' outer s, or in no orbital, as between the atoms. Most metals' empty p shells aren't projected on, so their neighbours' counts and shares take in part of that weight.", "The d shell of Y is wide enough to take in part of the neighbours' states, so its weight in the filled states and at the Fermi level can be too high."], "structure": {"cell": {"a": 7.285, "c": 4.306}, "sites": [["Y", "3f", 0.4086, 0, 0], ["Mg", "3g", 0.7625, 0, 0.5], ["Rh", "1a", 0, 0, 0], ["Ga", "2d", "1/3", "2/3", 0.5]], "relaxed_in": "r²SCAN", "starting_structure": "a calculated one from the Open Quantum Materials Database"}, "values": {"filled_shells": {"Y 4d": {"electrons_per_atom": 2.1, "centre_eV": -1.53, "lower_mark_eV": -4.7, "upper_mark_eV": -0.1}, "Rh 4d": {"electrons_per_atom": 8.8, "centre_eV": -2.0, "lower_mark_eV": -2.8, "upper_mark_eV": -1.1}, "Ga 4s": {"electrons_per_atom": 1.3, "centre_eV": -6.06, "lower_mark_eV": -7.1, "upper_mark_eV": -3.2}, "Ga 4p": {"electrons_per_atom": 3.0, "centre_eV": -1.43, "lower_mark_eV": -3.5, "upper_mark_eV": -0.2}}, "states_at_the_fermi_level_per_eV_per_atom": 0.72, "mean_states_per_eV_per_atom_in_ranges_from_the_fermi_level": {"−1.5 to 0 eV": 0.72, "−0.3 to 0 eV": 1.06, "0 to 0.3 eV": 0.56, "0 to 1.5 eV": 0.41}, "shares_at_the_fermi_level_percent": {"Y 4d": 52, "Ga 4p": 19, "Rh 4d": 6, "the rest": 22}, "states_at_the_fermi_level_per_eV_per_atom_of_its_element": {"Y 4d": 1.12, "Rh 4d": 0.38, "Ga 4s": 0.014, "Ga 4p": 0.62}}, "ground_state": {"method": "r²SCAN", "program": "our DFT code", "energy_above_hull_meV_per_atom": 26, "magnetic_order": "none"}, "notes_on_the_results": {"notes": ["Within 1.5 eV of the Fermi level the density of states, per eV and atom and averaged over about 0.1 eV, is highest (1.18) at −0.25 eV. It stays above half of that from −0.53 to +0.13 eV. Within 1.5 eV of the Fermi level it is lowest (0.31) at +1.20 eV."]}, "run_times": {"this_property": ["Our DFT code, r²SCAN single point with density of states (9 atoms, 288 k-points, 1,815-point k-mesh for the density of states): 15 s on 16 vCPUs (AMD EPYC)."]}}